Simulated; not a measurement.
{"series": "Loss of an alkene from OiPr in Al(OiPr)Z2, in the gas", "what_changes": "the ligand Z, which stays", "about": "These values are gathered from the members' own records, and the series may have further members that aren't given here. A pair of members is compared in the methods that have both. The methods disagree on it if two put it in opposite orders, each by more than any stated margin, and it's otherwise too close to tell if one is within that margin. Signs are counted likewise. A percentage is null where the mean size is within the margin. Agreement between methods doesn't show that they're right.", "quantities": [{"quantity": "the reaction's enthalpy at 298 K, in kJ/mol", "methods_and_checks": ["Single points, in Gaussian bases, on PBE0-D3(BJ) structures, with shared vibrational and spin–orbit terms. CCSD(T) is in a triple-zeta basis, with MP2's correction to quadruple zeta. A member may never have been made. The check that follows covers only the members that are marked as within it. On 16 measured enthalpies of reductive elimination (of H2, CH4, SiH4 or a halogen, mostly from groups 13 and 14), ωB97M-V is off by a mean of 11 kJ/mol (3.7%), and passes the marks that were set beforehand."], "members": [{"member": "AlH2(OiPr) (Z = H)", "ωB97M-V": 56.9, "PBE0-D3(BJ)": 65.8, "r²SCAN-D4": 61.2, "ωB97M(2)": 58.6, "CCSD(T)": 53.1}, {"member": "AlMe2(OiPr) (Z = Me)", "ωB97M-V": 57.5, "PBE0-D3(BJ)": 66.2, "r²SCAN-D4": 61.6, "ωB97M(2)": 59.0, "CCSD(T)": 53.7}, {"member": "AlCl2(OiPr) (Z = Cl)", "ωB97M-V": 59.1, "PBE0-D3(BJ)": 67.9, "r²SCAN-D4": 62.4, "ωB97M(2)": 60.0, "CCSD(T)": 54.4}, {"member": "Al(OiPr)3 (Z = OiPr, isopropoxo)", "ωB97M-V": 58.9, "PBE0-D3(BJ)": 67.0, "r²SCAN-D4": 62.4, "ωB97M(2)": 59.3, "CCSD(T)": 53.8}], "agreement": {"margin": 4.0, "all methods": {"on_each_member's_sign": {"agree": 4, "disagree": 0}, "on_each_pair's_order": {"agree": 0, "disagree": 0, "too_close_to_tell": 6}}, "PBE0-D3(BJ) against ωB97M-V": {"on_each_member's_sign": {"agree": 4, "disagree": 0}, "on_each_pair's_order": {"agree": 0, "disagree": 0, "too_close_to_tell": 6}, "mean_difference": 8.63, "mean_absolute_difference_as_percent_of_the_mean_size": 14.8, "mean_absolute_difference_in_changes_between_members_as_percent_of_their_mean_size": null}, "r²SCAN-D4 against ωB97M-V": {"on_each_member's_sign": {"agree": 4, "disagree": 0}, "on_each_pair's_order": {"agree": 0, "disagree": 0, "too_close_to_tell": 6}, "mean_difference": 3.8, "mean_absolute_difference_as_percent_of_the_mean_size": 6.5, "mean_absolute_difference_in_changes_between_members_as_percent_of_their_mean_size": null}, "ωB97M(2) against ωB97M-V": {"on_each_member's_sign": {"agree": 4, "disagree": 0}, "on_each_pair's_order": {"agree": 0, "disagree": 0, "too_close_to_tell": 6}, "mean_difference": 1.12, "mean_absolute_difference_as_percent_of_the_mean_size": 1.9, "mean_absolute_difference_in_changes_between_members_as_percent_of_their_mean_size": null}, "CCSD(T) against ωB97M-V": {"on_each_member's_sign": {"agree": 4, "disagree": 0}, "on_each_pair's_order": {"agree": 0, "disagree": 0, "too_close_to_tell": 6}, "mean_difference": -4.35, "mean_absolute_difference_as_percent_of_the_mean_size": 7.5, "mean_absolute_difference_in_changes_between_members_as_percent_of_their_mean_size": null}}}, {"quantity": "the saddle point's enthalpy over the separate reactants at 298 K, in kJ/mol", "methods_and_checks": ["Single points, in Gaussian bases, on PBE0-D3(BJ) structures, with shared vibrational and spin–orbit terms. CCSD(T) is in a triple-zeta basis, with MP2's correction to quadruple zeta. A member may never have been made. The check that follows covers only the members that are marked as within it. A check on 9 measured activation energies (of β-hydride elimination from alkyls of B, Al and Ga, and of the decay of SiH4, Si2H6 and GeH4) missed its marks, as only 5 gave a saddle in PBE0. With ωB97M-V added for such saddles, 9 of the same cases give one, and ωB97M-V is off by a mean of 10 kJ/mol (6.3%), and most on Si2H6, whose saddle lies under its products. Its changes between like molecules are 83% off, and too few are clear for a verdict."], "members": [{"member": "AlH2(OiPr) (Z = H)", "ωB97M-V": 259.0, "PBE0-D3(BJ)": 253.6, "r²SCAN-D4": 238.0, "ωB97M(2)": 260.7, "CCSD(T)": 265.1}, {"member": "AlMe2(OiPr) (Z = Me)", "ωB97M-V": 262.5, "PBE0-D3(BJ)": 257.6, "r²SCAN-D4": 242.8, "ωB97M(2)": 264.0, "CCSD(T)": 267.5}, {"member": "AlCl2(OiPr) (Z = Cl)", "ωB97M-V": 246.2, "PBE0-D3(BJ)": 241.7, "r²SCAN-D4": 225.7, "ωB97M(2)": 246.8, "CCSD(T)": 253.0}, {"member": "Al(OiPr)3 (Z = OiPr, isopropoxo)", "ωB97M-V": 258.5, "PBE0-D3(BJ)": 253.5, "r²SCAN-D4": 237.8, "ωB97M(2)": 259.3, "CCSD(T)": 263.6}], "agreement": {"margin": 4.0, "all methods": {"on_each_member's_sign": {"agree": 4, "disagree": 0}, "on_each_pair's_order": {"agree": 3, "disagree": 0, "too_close_to_tell": 3}}, "PBE0-D3(BJ) against ωB97M-V": {"on_each_member's_sign": {"agree": 4, "disagree": 0}, "on_each_pair's_order": {"agree": 3, "disagree": 0, "too_close_to_tell": 3}, "mean_difference": -4.95, "mean_absolute_difference_as_percent_of_the_mean_size": 1.9, "mean_absolute_difference_in_changes_between_members_as_percent_of_their_mean_size": 5.7}, "r²SCAN-D4 against ωB97M-V": {"on_each_member's_sign": {"agree": 4, "disagree": 0}, "on_each_pair's_order": {"agree": 3, "disagree": 0, "too_close_to_tell": 3}, "mean_difference": -20.5, "mean_absolute_difference_as_percent_of_the_mean_size": 8.0, "mean_absolute_difference_in_changes_between_members_as_percent_of_their_mean_size": 8.3}, "ωB97M(2) against ωB97M-V": {"on_each_member's_sign": {"agree": 4, "disagree": 0}, "on_each_pair's_order": {"agree": 3, "disagree": 0, "too_close_to_tell": 3}, "mean_difference": 1.15, "mean_absolute_difference_as_percent_of_the_mean_size": 0.4, "mean_absolute_difference_in_changes_between_members_as_percent_of_their_mean_size": 8.1}, "CCSD(T) against ωB97M-V": {"on_each_member's_sign": {"agree": 4, "disagree": 0}, "on_each_pair's_order": {"agree": 3, "disagree": 0, "too_close_to_tell": 3}, "mean_difference": 5.75, "mean_absolute_difference_as_percent_of_the_mean_size": 2.2, "mean_absolute_difference_in_changes_between_members_as_percent_of_their_mean_size": 13.0}}}]}